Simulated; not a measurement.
{"material": "amorphous SiO₂/largely crystalline HfO₂ with an oxide layer of 75% In and 25% Ho", "family": "dipole layers between amorphous silica and largely crystalline hafnia", "design": {"dopant": "Ho", "codopant": "In", "share": 75}, "added_cations_1e14_per_cm2": {"Ho": 1.81, "In": 5.44}, "method": "Learned potentials made this structure. NEP89 quenched the two films, and PET-MAD relaxed them, and then, with every mass set to 25 u, melted the middle of the stack at 5000 K, held it at 3200 K for 4.5 ps, cooled it to 1400 K in 9 ps and then to 100 K, and relaxed it. r²SCAN in our DFT code at 500 eV (PAW, Γ point, dipole correction) then relaxed it for up to 12 steps, towards 0.12 eV/Å. Atoms tagged 0 stayed where the potentials put them, and those tagged 2 moved as one body. The undoped stacks' and crystalline oxides' values were calculated beforehand in our DFT code, with the same PAW files. A threshold shift is the vacuum step of a blank, which is the same stack with a layer of HfO₂, less this stack's. The learned potential is poor for open 4f shells, so it melted Y in place of Ho, and only the DFT relaxation tells the two apart. There Ho is trivalent, with its 4f electrons held in the core, so their levels are left out of the gap.", "check_against_measurements": "This method missed its check: for six elements, differences between mean shifts were 0.32 V off, where 0.25 was allowed and predicting no change gives 0.44. That supports a large change's direction, and not its size. The other quantities are unchecked. No measured shift was compared for Ho. No measured shift was compared for In.", "limits": "There is no silicon channel, gate metal or fixed charge, and the layer was put at the interface by hand. The potentials have no explicit long-range electrostatics. PET-MAD's energies favour large dipoles more than r²SCAN's do, so it probably exaggerates differences between layers. The slab's free faces can set its gap. The melt's height is fixed by an assumed volume for each oxide, which the added thickness mostly repeats.", "note": "This is one small glass. Its step scatters from glass to glass by 0.6 to 1.2 V, depending on the layer, so only the mean of many is a prediction. A state's shares are as our DFT code divides it among the atoms, and another division would give other shares.", "caution": "Some of these results are doubtful; see the notes after them.", "zero_of_the_shifts": "The blank only adds HfO₂ to HfO₂, which should shift nothing, yet its vacuum step lies 0.26 ± 0.05 V from that of the stack with no layer, for an unknown cause. So the zero of these shifts is unsure by about that much, and those from the blank were mostly more negative than the measured ones. This layer's mean shift is negative from the blank and positive from the stack with no layer, so the calculation doesn't show which way it moves a threshold.", "threshold_shift_of_all_cells_V": {"mean": -0.193, "standard_error": 0.067, "cells": 126, "mean_from_the_stack_with_no_layer": 0.059}, "r2SCAN": {"vacuum_step_hafnia_less_silica_eV": -0.251, "slab_gap_eV": 3.01, "highest_filled_state_shares": {"Si": 0.0, "O": 0.95, "Hf": 0.05, "In": 0.0, "Ho": 0.0}, "lowest_empty_state_shares": {"Si": 0.04, "O": 0.57, "Hf": 0.06, "In": 0.32, "Ho": 0.01}, "threshold_shift_V": -1.544, "largest_force_left_eV_per_angstrom": 0.226, "dopants": {"Ho": {"effective_coordination_number": 5.15, "oxygen_bond_angstrom": 2.228, "share_of_its_oxygens_on_Si": 0.42, "share_of_its_oxygens_on_Hf": 0.58}, "In": {"effective_coordination_number": 4.65, "oxygen_bond_angstrom": 2.118, "share_of_its_oxygens_on_Si": 0.22, "share_of_its_oxygens_on_Hf": 0.74}}, "Si_O_Si_bridges": 44, "oxygens_on_one_Si": 8, "O_O_bonds": 0}, "structure_from_the_learned_potentials": {"cell_angstrom": [10.5, 10.5, 29.0], "elements": "Si O O Si O O Si O O O O O O O O O O O Si Si O Si O O O O Si Si O O Si O O Si Si O Si O Si Si O O O O Si Si O O O O O O O Si Si O O O Si Si Si O O Si O O O Si O O O Si O O O O Hf O O O O Hf O O O O Hf O O O O O O Hf O Hf O O Hf O O O O Hf Hf Hf Hf Hf O Hf Hf Hf Hf O Hf Hf Hf O Hf O O O O Hf O Hf O O O O O O O O O O Hf O O Hf O Hf O O O In In Ho O O In O O O O O In O In Ho In O O O", "tags": "00100110100011011001000010011011101100100111100001101101110010010111010111121121111211222212122221221222112121112122112211122111221212221122211211111111111111111111", "positions_angstrom": [[9.808, 4.388, 6.043], [6.827, 3.411, 7.837], [6.351, 1.021, 14.269], [0.954, 9.727, 6.49], [6.502, 7.398, 5.494], [4.91, 6.642, 9.893], [2.956, 4.478, 9.207], [2.878, 5.903, 8.399], [8.69, 7.662, 9.79], [0.759, 0.532, 5.505], [5.803, 4.938, 6.046], [9.678, 7.114, 7.498], [5.305, 5.558, 12.303], [3.824, 0.33, 14.935], [9.866, 4.404, 7.658], [3.052, 8.34, 9.269], [10.287, 1.57, 11.843], [4.779, 7.23, 7.332], [6.358, 0.833, 6.478], [9.138, 1.786, 10.736], [8.28, 4.0, 5.649], [10.03, 7.358, 5.935], [0.396, 3.266, 5.55], [7.738, 0.859, 7.377], [6.046, 3.863, 10.501], [0.888, 8.255, 5.809], [6.811, 3.658, 6.24], [9.932, 7.028, 10.667], [2.616, 9.79, 11.329], [4.859, 0.7, 7.195], [10.408, 4.218, 9.167], [3.163, 7.243, 11.719], [6.105, 3.288, 13.266], [3.263, 0.778, 7.629], [5.788, 3.133, 9.078], [3.262, 4.791, 10.789], [3.914, 7.117, 8.675], [10.159, 9.804, 7.512], [6.357, 0.814, 10.888], [6.037, 6.415, 6.69], [4.265, 3.652, 8.656], [1.071, 3.443, 13.327], [5.999, 1.542, 9.456], [1.495, 3.776, 9.123], [4.186, 6.061, 11.24], [0.844, 1.93, 6.355], [7.196, 6.24, 7.848], [6.655, 10.052, 5.497], [10.175, 5.834, 5.368], [2.464, 1.726, 11.994], [10.312, 5.584, 10.053], [2.39, 1.992, 6.918], [0.789, 7.937, 10.656], [3.251, 0.72, 10.925], [7.415, 8.677, 5.892], [9.234, 7.068, 12.126], [9.473, 3.154, 9.948], [3.187, 0.932, 9.308], [9.21, 0.554, 8.024], [8.287, 7.394, 8.267], [0.995, 1.904, 12.857], [6.299, 2.237, 5.634], [8.869, 8.301, 5.247], [2.359, 8.302, 10.757], [10.222, 1.77, 7.555], [0.122, 4.014, 16.479], [7.649, 1.709, 11.428], [6.396, 4.331, 12.011], [7.6, 8.695, 7.534], [9.137, 0.568, 9.639], [2.43, 9.941, 7.158], [6.927, 2.52, 14.628], [6.132, 2.598, 19.338], [9.708, 9.426, 13.281], [6.35, 5.304, 20.023], [6.231, 9.074, 23.741], [0.993, 5.263, 19.407], [0.873, 1.057, 17.385], [2.733, 9.077, 23.743], [8.457, 2.618, 18.12], [9.679, 5.558, 20.159], [1.543, 4.31, 15.118], [1.818, 9.074, 15.983], [4.478, 6.672, 21.739], [1.007, 0.917, 14.145], [6.068, 3.103, 15.859], [4.476, 2.674, 23.315], [9.729, 6.635, 23.7], [0.98, 9.396, 21.93], [2.729, 3.822, 23.753], [3.004, 2.261, 18.251], [6.227, 1.381, 23.686], [6.685, 8.281, 14.038], [2.73, 0.011, 22.21], [0.972, 1.426, 21.73], [6.232, 0.012, 22.213], [4.475, 1.421, 21.73], [7.363, 0.082, 18.069], [9.731, 0.016, 22.216], [9.731, 9.079, 23.748], [4.379, 0.114, 17.579], [4.48, 9.394, 21.924], [7.98, 1.425, 21.734], [4.481, 7.928, 23.32], [1.054, 1.443, 19.445], [7.788, 1.372, 19.541], [0.977, 2.674, 23.32], [9.732, 6.042, 16.505], [6.224, 3.822, 23.743], [8.562, 9.186, 17.263], [8.005, 6.658, 19.643], [2.822, 7.508, 16.622], [7.982, 7.928, 23.321], [6.216, 7.791, 19.595], [6.228, 5.262, 22.219], [2.728, 5.263, 22.226], [4.695, 6.376, 19.417], [9.301, 0.14, 16.018], [0.98, 7.93, 23.325], [9.728, 1.383, 23.691], [2.859, 2.742, 15.406], [2.645, 0.36, 20.101], [8.973, 8.211, 18.883], [9.73, 5.265, 22.226], [7.983, 6.674, 21.738], [2.797, 1.09, 16.652], [9.724, 0.621, 19.93], [6.05, 0.083, 20.107], [7.98, 4.148, 21.933], [7.984, 9.397, 21.928], [2.903, 5.458, 20.003], [2.73, 6.635, 23.696], [2.674, 5.801, 15.621], [2.726, 1.38, 23.681], [0.979, 4.149, 21.938], [6.233, 6.632, 23.691], [5.622, 9.38, 18.494], [3.876, 7.957, 18.367], [4.475, 4.145, 21.928], [7.978, 2.676, 23.32], [9.727, 3.825, 23.752], [0.158, 9.7, 14.899], [0.765, 3.365, 19.306], [0.976, 6.676, 21.742], [8.505, 2.771, 14.747], [5.516, 9.678, 15.016], [7.945, 8.835, 12.519], [4.197, 2.013, 13.781], [8.255, 5.677, 17.862], [4.783, 0.979, 11.573], [9.633, 2.165, 16.494], [6.741, 9.783, 11.114], [0.102, 5.768, 14.619], [7.907, 5.777, 15.284], [6.675, 8.578, 16.816], [7.93, 4.682, 12.029], [8.965, 5.472, 13.501], [4.436, 7.891, 15.534], [6.16, 6.757, 15.737], [6.669, 4.002, 17.79], [4.372, 1.554, 19.597], [9.669, 8.023, 16.007], [5.264, 5.756, 17.539], [0.928, 6.359, 17.722]]}, "structure_after_r2SCAN": {"cell_angstrom": [10.5, 10.5, 29.0], "elements": "Si O O Si O O Si O O O O O O O O O O O Si Si O Si O O O O Si Si O O Si O O Si Si O Si O Si Si O O O O Si Si O O O O O O O Si Si O O O Si Si Si O O Si O O O Si O O O Si O O O O Hf O O O O Hf O O O O Hf O O O O O O Hf O Hf O O Hf O O O O Hf Hf Hf Hf Hf O Hf Hf Hf Hf O Hf Hf Hf O Hf O O O O Hf O Hf O O O O O O O O O O Hf O O Hf O Hf O O O In In Ho O O In O O O O O In O In Ho In O O O", "tags": "00100110100011011001000010011011101100100111100001101101110010010111010111121121111211222212122221221222112121112122112211122111221212221122211211111111111111111111", "positions_angstrom": [[9.808, 4.388, 6.043], [6.827, 3.411, 7.837], [6.519, 1.243, 14.065], [0.954, 9.727, 6.49], [6.502, 7.398, 5.494], [4.912, 6.674, 9.882], [2.96, 4.484, 9.217], [2.878, 5.903, 8.399], [8.698, 7.648, 9.787], [0.759, 0.532, 5.505], [5.803, 4.938, 6.046], [9.678, 7.114, 7.498], [5.318, 5.691, 12.263], [3.963, 0.687, 14.78], [9.866, 4.404, 7.658], [3.074, 8.368, 9.243], [10.368, 1.675, 11.687], [4.779, 7.23, 7.332], [6.358, 0.833, 6.478], [9.14, 1.824, 10.68], [8.28, 4.0, 5.649], [10.03, 7.358, 5.935], [0.396, 3.266, 5.55], [7.738, 0.859, 7.377], [6.021, 3.942, 10.454], [0.888, 8.255, 5.809], [6.811, 3.658, 6.24], [9.985, 7.041, 10.646], [2.614, 9.857, 11.304], [4.859, 0.7, 7.195], [10.425, 4.235, 9.159], [3.124, 7.299, 11.689], [6.196, 3.491, 13.148], [3.263, 0.778, 7.629], [5.787, 3.162, 9.068], [3.274, 4.832, 10.793], [3.914, 7.117, 8.675], [10.159, 9.804, 7.512], [6.393, 0.822, 10.82], [6.037, 6.415, 6.69], [4.265, 3.652, 8.656], [0.954, 3.735, 13.004], [6.0, 1.583, 9.422], [1.508, 3.762, 9.124], [4.168, 6.138, 11.23], [0.844, 1.93, 6.355], [7.196, 6.24, 7.848], [6.655, 10.052, 5.497], [10.175, 5.834, 5.368], [2.525, 1.888, 11.859], [10.396, 5.614, 10.011], [2.39, 1.992, 6.918], [0.794, 8.018, 10.55], [3.265, 0.771, 10.883], [7.415, 8.677, 5.892], [9.356, 7.066, 12.113], [9.42, 3.2, 9.884], [3.189, 0.956, 9.275], [9.21, 0.554, 8.024], [8.287, 7.394, 8.267], [1.032, 2.156, 12.679], [6.299, 2.237, 5.634], [8.869, 8.301, 5.247], [2.352, 8.37, 10.716], [10.222, 1.77, 7.555], [0.311, 4.351, 16.146], [7.659, 1.747, 11.372], [6.439, 4.519, 11.9], [7.6, 8.695, 7.534], [9.142, 0.574, 9.626], [2.43, 9.941, 7.158], [7.067, 2.736, 14.446], [6.369, 3.127, 19.081], [9.804, 9.681, 12.924], [6.504, 5.817, 19.699], [6.369, 9.633, 23.416], [1.141, 5.731, 19.105], [1.182, 1.56, 17.141], [2.871, 9.635, 23.418], [8.665, 3.052, 17.802], [9.822, 6.062, 19.829], [1.667, 4.69, 14.752], [1.814, 9.083, 15.416], [4.616, 7.23, 21.414], [1.061, 1.243, 13.999], [6.328, 3.296, 15.74], [4.614, 3.232, 22.99], [9.868, 7.194, 23.375], [1.118, 9.954, 21.605], [2.868, 4.381, 23.427], [3.446, 3.083, 17.815], [6.365, 1.939, 23.361], [6.767, 8.486, 13.796], [2.868, 0.57, 21.884], [1.11, 1.984, 21.405], [6.37, 0.57, 21.888], [4.614, 1.979, 21.404], [7.465, 0.543, 17.731], [9.869, 0.574, 21.891], [9.869, 9.637, 23.422], [4.476, 0.658, 17.403], [4.619, 9.952, 21.599], [8.118, 1.983, 21.408], [4.62, 8.486, 22.994], [1.121, 1.905, 19.208], [7.923, 1.83, 19.213], [1.115, 3.232, 22.995], [9.842, 6.456, 16.172], [6.363, 4.381, 23.418], [8.621, 9.615, 16.958], [8.146, 7.168, 19.339], [2.941, 7.783, 16.274], [8.121, 8.486, 22.995], [6.342, 8.286, 19.277], [6.366, 5.821, 21.894], [2.866, 5.821, 21.9], [4.838, 6.858, 19.083], [9.523, 0.507, 15.791], [1.118, 8.488, 23.0], [9.866, 1.942, 23.365], [3.024, 3.156, 14.901], [2.801, 0.977, 19.748], [9.112, 8.72, 18.582], [9.868, 5.824, 21.901], [8.121, 7.232, 21.413], [3.07, 1.772, 16.439], [9.848, 1.058, 19.646], [6.186, 0.604, 19.787], [8.119, 4.706, 21.608], [8.122, 9.955, 21.602], [3.035, 5.997, 19.683], [2.868, 7.193, 23.371], [2.859, 6.074, 15.302], [2.864, 1.939, 23.356], [1.117, 4.708, 21.613], [6.371, 7.19, 23.365], [5.716, 9.864, 18.2], [4.017, 8.401, 18.002], [4.613, 4.703, 21.602], [8.116, 3.235, 22.995], [9.865, 4.383, 23.427], [0.23, 9.941, 14.564], [0.972, 3.83, 18.984], [1.114, 7.235, 21.417], [8.653, 3.106, 14.364], [5.603, 9.938, 14.742], [8.092, 8.82, 12.313], [4.334, 2.219, 13.484], [8.397, 6.17, 17.57], [4.811, 0.981, 11.507], [9.862, 2.514, 16.217], [6.787, 9.799, 10.97], [0.204, 6.096, 14.314], [8.014, 5.94, 15.055], [6.723, 9.007, 16.509], [7.953, 4.903, 11.809], [9.115, 5.2, 13.393], [4.529, 8.183, 15.178], [6.303, 7.087, 15.445], [6.875, 4.47, 17.505], [4.551, 2.155, 19.286], [9.62, 8.388, 15.661], [5.42, 6.161, 17.223], [1.059, 6.752, 17.367]]}, "notes_on_the_results": {"known_limit": "Where our DFT code holds a lanthanide's 4f shell in the core, it uses pslibrary's PAW files with an added f projector. That projector was set by agreement with VASP, so a repeat in VASP isn't wholly independent. "}, "run_times": ["melt and quench of 2 cells with the learned potential PET-MAD, 64 runs (164 atoms): 1,989 to 6,169 s each on 4 vCPUs (AMD EPYC, Intel Xeon).", "r²SCAN relaxation in our DFT code, 128 runs (164 atoms): 141 to 1,187 s each on 16 vCPUs (AMD EPYC, Intel Xeon).", "HSE06 single point in our DFT code, 4 runs (164 atoms): 423 to 1,317 s each on 16 vCPUs (AMD EPYC, Intel Xeon)."]}